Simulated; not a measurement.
{"formula": "VCrPt14", "space_group": "P4/mmm", "property": "magnetic ground state among collinear orders", "method": {"name": "r²SCAN", "program": "dft", "known_error": "On metals of V to Ni other than oxides and halides in our tests, it told rightly whether a magnet has a net moment or is an antiferromagnet in 82 of 96, made strong magnets' net moments 14% too large on average, and gave moments to 13 of 22 that have no magnetic order. Its competing phases and elements may have used any of our builds. Put on one zero, their energies agreed within 0.13 meV per atom in nine of ten, but about one magnetic run in fifty ended in another state."}, "notes": ["The moments are spins alone, and a site's is that within a sphere whose radius is about 0.4 of its atom's shortest bond.", "A label such as Pt4 counts that element's sites, in the structure's order.", "The values with spin–orbit coupling rest on a further run, with no atom moved and the spins started along c. All the others leave it out.", "r²SCAN puts the magnetic metals Cr, Fe and Co too low in energy beside many of their compounds, so one that has been made can seem unstable, most of all where that element is among its competing phases.", "Plain r²SCAN's moments in the antiferromagnetic metals that we tested were about right where the measured ones are large, but 1 to 2 μB too high where those are about 2 μB or less. Plain r²SCAN also gives moments, small or large, to many metals that have no magnetic order."], "caution": "Some of these results are doubtful; see the notes after them.", "values": {"magnetic_order": "antiferromagnetic", "kind_of_order_is_decided_in_this_method": false, "net_moment_μB_per_formula_unit": 0.0, "site_moments_μB": {"V": [1.2, -1.2], "Cr": [2.97, -2.97], "Pt4": [0.13, -0.13], "Pt5": [0.04, -0.04]}, "with_spin_orbit": {"sizes_of_spin_moments_μB": {"V": 1.13, "Cr": 3.01}}, "without_it_on_the_same_k_points": {"sizes_of_spin_moments_μB": {"V": 1.19, "Cr": 2.98}}, "list_of_orders": [{"order": "the ground state's order (spins opposed in all of the Cr–V pairs at 3.91 Å, none of the V–V pairs at 5.52 Å and all at 7.87 Å)", "energy_meV_per_magnetic_atom": -6.6}, {"order": "Cr opposed to V (spins opposed in all of the Cr–V pairs at 3.91 Å, none of the V–V pairs at 5.52 Å and none at 7.87 Å)", "energy_meV_per_magnetic_atom": 0}, {"order": "spins opposed in none of the Cr–V pairs at 3.91 Å, none of the V–V pairs at 5.52 Å and all at 7.87 Å", "energy_meV_per_magnetic_atom": 2.3}]}, "structure": {"cell": {"a": 5.519, "c": 7.886}, "sites": [["V", "1a", 0, 0, 0], ["Cr", "1c", 0.5, 0.5, 0], ["Pt", "1b", 0, 0, 0.5], ["Pt", "1d", 0.5, 0.5, 0.5], ["Pt", "2e", 0, 0.5, 0.5], ["Pt", "2f", 0, 0.5, 0], ["Pt", "8r", 0.2492, 0.2492, 0.2408]], "relaxed_in": "r²SCAN", "starting_structure": "a calculated one from the Alexandria database"}, "ground_state": {"method": "r²SCAN", "program": "dft", "energy_above_hull_meV_per_atom": 15}, "notes_on_the_results": {"notes": ["By their coarse meshes of k-points, the list's energies can be several meV off.", "The magnetic order is undecided, since the lowest states are too close to rank with confidence. One of them has a net moment of 2.2 μB per formula unit, and the values are for another. Spins are opposed in all of the Cr–V pairs at 3.90 Å and in none of the Cr–Cr pairs at 5.52 Å.", "This is the lowest state found from ten collinear starts. The list's distances and energies, per V or Cr atom, are from rougher runs with fewer k-points, on the structure relaxed from parallel spins. With the two compared states relaxed and with the full k-points, this state lies 2.2 meV per V or Cr atom below the state that parallel spins led to. Some spins of a parallel start turned over by themselves, so there is no relaxed parallel state to compare with. The list leaves out further states, from +5.3 up."]}}